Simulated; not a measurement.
{"molecule": "Mo(CO)2", "what": "The cross section and rate for the ionisation of dicarbonylmolybdenum by electrons, with its polarisability, in the gas", "formula": "C2MoO2", "ligands": {"CO": "carbonyl"}, "about": "Each species is calculated as one molecule in vacuum, in its lowest form found. Molecules are chosen to fill series, and some have never been made.", "series": ["The ions of M(CO)2, in the gas", "The ions of Mo(CO)L (L neutral), in the gas", "The ions of MoL2 (L neutral), in the gas", "The ions of MoClₙ(CO)2, in the gas", "The ions of MoBrₙ(CO)2, in the gas", "The ions of Mo(C6H6)₂₋ₙ(CO)ₙ, in the gas", "The ions of Mo(PhEt)₂₋ₙ(CO)ₙ, in the gas", "The ions of Mo(CO)ₙ, in the gas", "The ions of Mo(CO)₂₋ₙ(PF3)ₙ, in the gas", "The ions of Mo(CO)₂₋ₙ(PMe3)ₙ, in the gas"], "method": {"structure": "The lowest form found of the neutral, a triplet, from starts that the learned potential OrbMol-v2 proposed. It was relaxed in ωB97X-D3(BJ), in PySCF.", "cross_section": "The binary-encounter-Bethe (BEB) model of Kim and Rudd (Phys. Rev. A 50, 3954), a formula with no fitted constant, on the binding and kinetic energies of Hartree–Fock orbitals from PySCF 2.15.1. Those are in def2-TZVP. The level with the largest share (99%) of the orbital that ωB97X-D3(BJ)'s ion lacks is moved to ωB97M-V's vertical ionisation energy, as is any that lies above that, and the others keep Hartree–Fock's energies, which are often too deep. The rates depend strongly on those levels, so they're rougher than the peak. It's the total over all the ions that a collision gives, but leaves out excitation followed by autoionisation. Orbitals of like energies are listed together. Atoms beyond Ne have that basis uncontracted, and SBKJC core potentials, after Huo and Kim (Chem. Phys. Lett. 319, 576). Ionisation from those cores is left out.", "on_G₀W₀'s_levels": "The same sum, on ωB97X-D3(BJ)'s orbitals in that basis, with their binding energies from PySCF's G₀W₀ (density-fitted, by analytic continuation), and with no level moved. Each estimates a band of the photoelectron spectrum, without spin–orbit coupling, though beyond about 20 eV a real band often breaks up into satellites. Levels that DFT puts deeper than 40 eV only keep DFT's energies, and are marked so. A level's make-up is Löwdin's, in the free atoms' orbitals. Each spin has levels of its own, which only roughly stand for the ion's multiplets.", "dipole_and_polarisability": "ωB97M-V without its VV10 term, in PySCF, with all electrons in x2c-TZVPPall and diffuse functions. The polarisability is the electronic part alone, from the dipole in small static fields."}, "checks_against_measurements": ["On 1 measured peak cross section of a transition metal's compound, BEB on Hartree–Fock's levels is off by 0.30 Å² (2.0%), but that is too few to judge. BEB on G₀W₀'s levels is off by 9.7%.", "The rates, and the cross sections away from the peak, aren't checked.", "On 23 measured first photoelectron bands of transition metals' compounds (mostly closed shells), G₀W₀ is off by a mean of 0.25 eV (2.6%) and at most 0.7 eV, which passes the limit of 5% that was set beforehand. Their deeper levels aren't checked.", "On 16 measured polarisabilities (of hydrides, halides, three metallocenes and OsO4), ωB97M-V is off by a mean of 0.31 Å³ (3.6%), which passes the limit of 6% that was set beforehand, as do its trends. It had no case like this one, so this counts as unchecked."], "doubts": ["Some of these results are doubtful; see the notes after them."], "vertical_ionisation_energy_eV": {"ωB97M-V": 7.27, "PBE0-D3(BJ)": 7.47, "r²SCAN-D4": 7.58, "B2GP-PLYP-D3(BJ)": 7.62, "CCSD(T)": 7.46}, "Hartree–Fock_orbitals_[binding_eV,kinetic_eV,electrons]": [[6.9, 43.8, 1, "moved to the ionisation energy"], [7.6, 42.8, 1], [8.6, 37.9, 1], [9.1, 49.3, 1], [9.5, 50.0, 1], [9.7, 50.6, 1], [14.9, 55.7, 1], [15.3, 56.2, 1], [15.9, 51.0, 4], [16.3, 51.0, 3], [16.4, 51.4, 1], [17.1, 50.5, 1], [17.4, 51.0, 1], [20.4, 69.3, 2], [20.8, 64.1, 1], [21.2, 63.2, 1], [39.3, 76.6, 4], [46.3, 50.8, 1], [47.4, 49.4, 1], [48.5, 48.6, 1], [51.3, 48.9, 3], [78.9, 32.7, 1], [81.8, 32.2, 1], [308.4, 436.2, 4], [560.4, 794.4, 4]], "BEB_cross_section_Å²": {"8 eV": 0.125, "10 eV": 0.798, "12 eV": 1.72, "15 eV": 2.89, "20 eV": 4.99, "30 eV": 8.22, "50 eV": 10.8, "70 eV": 11.5, "100 eV": 11.4, "200 eV": 9.35, "500 eV": 5.67, "1000 eV": 3.48}, "its_peak": {"eV": 78, "Å²": 11.6}, "BEB_rate_coefficient_for_Maxwellian_electrons_m³_per_s": {"kT = 2 eV": {"value": 8.9e-16, "with_the_methods'_highest_and_lowest_ionisation_energies": [8.2e-16, 8.9e-16]}, "kT = 3 eV": {"value": 4.7e-15, "with_the_methods'_highest_and_lowest_ionisation_energies": [4.5e-15, 4.7e-15]}, "kT = 5 eV": {"value": 2.2e-14, "with_the_methods'_highest_and_lowest_ionisation_energies": [2.1e-14, 2.2e-14]}, "kT = 10 eV": {"value": 9.1e-14, "with_the_methods'_highest_and_lowest_ionisation_energies": [8.9e-14, 9.1e-14]}}, "on_G₀W₀'s_levels": {"G₀W₀_levels_[binding_eV,kinetic_eV,electrons,make-up]": [[7.1, 48.7, 1, "71% Mo 4d"], [7.5, 38.2, 1, "71% Mo 4d, 26% Mo 5s"], [7.8, 47.7, 1, "62% Mo 4d, 23% O 2p"], [8.0, 49.7, 2, "80% Mo 4d"], [8.3, 49.8, 1, "70% Mo 4d, 21% O 2p"], [13.5, 57.4, 2, "50% O 2p"], [14.4, 52.5, 7, "52% O 2p, 28% C 2p"], [14.7, 50.2, 1, "61% O 2p, 33% C 2p"], [15.2, 51.0, 2, "52% O 2p, 34% C 2p"], [17.5, 69.3, 2, "52% O 2p"], [18.0, 62.2, 2, "36% O 2p, 28% C 2s"], [33.2, 77.8, 4, "58% O 2s"], [43.2, 50.0, 2, "98% Mo 4p", "DFT's"], [44.5, 49.2, 3, "97% Mo 4p", "DFT's"], [45.0, 49.4, 1, "97% Mo 4p", "DFT's"], [71.1, 32.9, 2, "96% Mo 4s", "DFT's"], [281.9, 435.4, 4, "99% C 1s", "DFT's"], [523.8, 793.7, 4, "100% O 1s", "DFT's"]], "BEB_cross_section_Å²": {"8 eV": 0.177, "10 eV": 1.29, "12 eV": 2.35, "15 eV": 3.79, "20 eV": 6.55, "30 eV": 10.2, "50 eV": 13.0, "70 eV": 13.7, "100 eV": 13.4, "200 eV": 10.8, "500 eV": 6.5, "1000 eV": 3.98}, "its_peak": {"eV": 75, "Å²": 13.7}, "BEB_rate_coefficient_for_Maxwellian_electrons_m³_per_s": {"kT = 2 eV": 1.3e-15, "kT = 3 eV": 6.5e-15, "kT = 5 eV": 2.9e-14, "kT = 10 eV": 1.1e-13}, "agreement": "Its first level, at 7.12 eV, is 2% below ωB97M-V's vertical ionisation energy. Its peak is 18% above that on Hartree–Fock's levels, and its rate at kT = 3 eV is 38% above theirs."}, "in_ωB97M-V": {"dipole_moment_D": 5.92, "mean_polarisability_Å³": 12.5}, "atoms_in_ωB97X-D3(BJ)_Å": "Mo 0.000 0.000 0.000; C -1.310 -0.029 1.384; O -2.134 0.029 2.193; C -1.007 1.596 -0.273; O -1.665 2.541 -0.369", "notes_on_the_results": {"doubts": ["The singlet of Mo(CO)2 lies too close to its triplet to be sure of its spin."]}, "run_times": ["ωB97X-D3(BJ) relaxations of a neutral species, with its vibrations, and its single points in four functionals and with spin–orbit coupling, and its ions at that structure, its Hartree–Fock orbitals and its dipole in small fields, in PySCF (5 atoms): 993 s on 4 vCPUs (AMD EPYC).", "ωB97X-D3(BJ) single points of a neutral and its cation, with the neutral's Hartree–Fock orbitals and G0W0 levels, in PySCF (5 atoms): 60 s on 4 vCPUs (Intel Xeon)."]}